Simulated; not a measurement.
{"film": "amorphous In–Ga–Zn oxide (In:Ga:Zn = 3:2:1)", "defect": "one added H", "method": "Plane-wave PAW DFT in VASP 6.6.1, with the potentials In_d, Ga_d_GW, Zn, O and H, at 450 eV, in a periodic amorphous cell of about 72 metal atoms, made self-consistent at the one k-point (¼, ¼, ¼). Each run begins with a rough one in PBEsol, which in a charged cell gives a BRMIX warning, as it starts from neutral atoms. Every run is a single point at a structure that r²SCAN relaxed in our DFT code, in a cell that a learned potential had quenched. A defect's structure is a minimum from a search about one site. It needn't be the lowest there, nor its charge the stable one. The cell has one defect for about 100 O, and a uniform background cancels any charge. Its O are matched to the perfect film's by the least movement, which also names any vacant site, and a distance from the defect is from the nearest of that site and its H. r²SCAN and LAK are meta-GGAs, and HSE06 is a screened hybrid. A quadrupole coupling, as NMR sees it, is C_Q = eQV_zz/h, where V_zz is the largest principal value in size of the electric field gradient at the nucleus, with the atoms at rest and no spin. η is that tensor's asymmetry, from 0 to 1, and near 1 the sign of C_Q means little. Q is 2.85783 for ²H, −25.58 for ¹⁷O, 772 for ¹¹⁵In, 107 for ⁷¹Ga and 122 for ⁶⁷Zn, in mb (Pyykkö, Mol. Phys. 116, 1328, 2018), the last good to 8%. The cores are frozen, so their polarisation is left out. The atoms described are any H, any hydroxyl's O, the nearest metal to any H on metal and, where electrons are trapped, the nearby metal or pair of metals whose spheres gain most s electrons in r²SCAN. Beside an H, those must also match the metals that hold the electrons in our DFT code. If that leaves no O or no metal, the most changed one is added, which is that within 4 Å whose 1s level the defect moves most, up or down. In, Ga and Zn count as bonded to O within 2.65, 2.35 and 2.5 Å, and to H within 2.45, 2.2 and 2.25, and H to O within 1.3.", "film's_making": "The film is modelled by 8 cubic, periodic and stoichiometric cells of 174 atoms, with no surface and no hydrogen of their own. A learned potential cooled each from a melt, at 10 K/ps from 1,900 to 700 K, at no pressure. r²SCAN relaxed the cells to zero pressure, though a cube keeps a shear stress of about 1 GPa, and aged them: it put a vacancy (neutral, and +2) or a proton at each O, or a hydride beside each metal atom, relaxed, undid that and relaxed again, and kept any form that was over 0.04 eV lower with no O–O or metal–metal bond. A wider search can still find lower ones. A sputtered or ALD film isn't made so, and its structure may differ.", "known_errors": "Against PySCF's r²SCAN with all electrons in 11 small molecules, the gradients at In, Ga and Zn were on average 10 to 12% too small with the usual potentials, and 2 to 4% with semicore ones, which free the next s and p shells. With either they were about 4% too small at O, and 3% too large at H. In four cells of amorphous InGaZnO₄, semicore potentials raised In's by 10%, Ga's by 9% and Zn's by 4%. No value here is corrected for that. In five defects' cells with the usual potentials, a cutoff of 600 eV or four k-points moved an element's in r²SCAN by under 1% on average. No larger cell was tried, and no second code has repeated a film.", "lab_check": "Against seven measured couplings of Zn, Ga and O in crystalline oxides and hydroxides, r²SCAN's median miss was 20%, which misses our bar of 15%, LAK's 20% and HSE06's 18%. r²SCAN's were 20 to 26% too small at three Ga, 43% at the one Zn, and up to 17% too large at three O. With semicore potentials, which we tried afterwards, its median miss was 18%. We found none at In or H, or in a film.", "series": "Quadrupole couplings: added H atoms in amorphous In–Ga–Zn oxide (In:Ga:Zn = 3:2:1)", "cell": {"name": "cell 2, site 170", "atoms_with_no_defect": "In36 Ga24 Zn12 O102", "side_Å": 13.08, "film's_density_g/cm³": 6.15}, "charge": "+1", "hydrogen_is": "a hydroxyl", "atoms_within_4_Å_of_the_defect_or_described_below,_by_their_numbers_in_this_cell,_xyz_in_Å": "H 174: 0.00 0.00 0.00; O 130: 0.82 0.53 -0.05; O 146: -1.78 -0.55 -0.61; Ga 45: 1.25 0.83 -1.87; Ga 54: -1.96 1.09 -1.50; In 21: 1.75 0.94 1.91; O 160: -0.37 1.68 -2.28; O 144: -1.82 -0.35 2.32; O 170: -2.03 2.22 -0.03; Ga 51: -2.98 -0.54 0.84; O 77: -0.03 2.18 2.30; O 120: 1.40 -0.94 2.84; Ga 38: -2.02 -1.88 -1.95; O 72: 1.73 -0.49 -2.99; In 5: -0.44 -1.98 2.85; In 28: -0.53 3.41 0.60; O 143: -0.81 -3.11 -1.41; Ga 49: -1.53 1.33 3.04; O 141: 2.72 1.93 -1.63; O 89: 0.45 -3.40 1.57; O 136: 3.56 0.05 1.34; O 140: -1.58 -1.00 -3.48", "nuclei": [{"nucleus": "²H of atom 174", "is": "a hydroxyl's H", "neighbours_(and_how_many_O_each_metal_has)": "nearest O at 0.976 and 1.97 Å; its O has Ga at 1.90 Å (4 O), In at 2.21 Å (6 O)", "C_Q_MHz": {"r²SCAN": 0.262, "LAK": 0.261, "HSE06": 0.263}, "η": {"r²SCAN": 0.09, "LAK": 0.1, "HSE06": 0.1}}, {"nucleus": "¹⁷O of atom 130", "is": "a hydroxyl's O", "neighbours_(and_how_many_O_each_metal_has)": "Ga at 1.90 Å (4 O), In at 2.21 Å (6 O); H at 0.976 Å", "from_the_defect_Å": 0.98, "in_the_perfect_film": "Ga at 1.88 Å (4 O), In at 2.14 Å (6 O), In at 2.23 Å (5 O), Ga at 2.24 Å (5 O)", "moved_from_there_Å": 1.01, "in_the_perfect_film_in_r²SCAN": {"C_Q_MHz": 2.93, "η": 1.0}, "C_Q_MHz": {"r²SCAN": 7.07, "LAK": 6.81, "HSE06": 7.24}, "η": {"r²SCAN": 0.72, "LAK": 0.82, "HSE06": 0.68}}, {"nucleus": "¹¹⁵In of atom 28", "is": "the most changed metal within 4 Å", "neighbours": "O at 2.01, 2.06, 2.11 and 2.15 Å; nearest metal Ga at 3.27 Å", "from_the_defect_Å": 3.5, "in_the_perfect_film": "O at 2.04, 2.12, 2.13, 2.17 and 2.23 Å; nearest metal Ga at 3.01 Å", "moved_from_there_Å": 0.31, "in_the_perfect_film_in_r²SCAN": {"C_Q_MHz": -194, "η": 0.3}, "C_Q_MHz": {"r²SCAN": -347, "LAK": -343, "HSE06": -367}, "η": {"r²SCAN": 0.46, "LAK": 0.47, "HSE06": 0.45}}], "other_atoms_within_4_Å": {"columns": "the atom (and its neighbours), its distance from the defect in Å, C_Q in MHz in the perfect film in r²SCAN, the same here in r²SCAN, LAK and HSE06, and η here in r²SCAN", "rows": ["O 146 (Ga3) 1.96 4.18 3.21 2.95 3.34 0.31", "Ga 45 (4 O) 2.40 28.0 -19.7 -19.8 -20.7 0.99", "Ga 54 (4 O) 2.70 -10.9 -14.8 -14.9 -15.5 0.68", "In 21 (6 O) 2.76 -121 124 125 -131 0.99", "O 160 (InGa2) 2.85 6.30 6.03 5.64 6.26 0.42", "O 144 (InGa2) 2.97 6.05 5.99 5.58 6.25 0.24", "O 170 (In2Ga) 3.01 5.12 5.22 4.86 5.46 0.76", "Ga 51 (4 O) 3.15 9.1 12.1 12.2 12.8 0.46", "O 77 (In3Ga) 3.17 2.26 2.52 2.35 2.66 0.68", "O 120 (In3) 3.30 4.61 4.20 3.82 4.48 0.56", "Ga 38 (4 O) 3.38 11.7 14.5 14.6 15.2 0.65", "O 72 (In2GaZn, was InGaZn) 3.49 -3.65 -3.18 -2.92 -3.37 0.87", "In 5 (5 O) 3.49 230 232 229 245 0.37", "O 143 (InGaZn) 3.51 3.90 3.85 3.53 4.03 0.68", "Ga 49 (4 O) 3.66 10.7 10.1 10.2 10.8 0.71", "O 141 (InGa2) 3.72 4.41 5.40 4.98 5.66 0.23", "O 89 (In2Zn) 3.77 6.32 6.30 5.84 6.54 0.61", "O 136 (In2Ga) 3.81 5.23 5.34 4.90 5.60 0.48", "O 140 (InGaZn) 3.95 5.21 4.96 4.57 5.18 0.35"]}, "run_times": ["r²SCAN ground state, with core levels and field gradients, in VASP, 2 runs (174 to 175 atoms): 671 to 683 s each on 16 vCPUs (AMD EPYC, Intel Xeon).", "LAK ground state, with core levels and field gradients, in VASP (175 atoms): 738 s on 16 vCPUs (AMD EPYC).", "HSE06 ground state, with core levels and field gradients, in VASP (175 atoms): 3,660 s on 16 vCPUs (Intel Xeon)."]}